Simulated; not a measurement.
{"formula": "Na2OsF6", "space_group": "P-31m", "property": "effective masses", "method": {"name": "r²SCAN without spin–orbit coupling or phonons, as the bare bands' conductivity masses, averaged over each edge's carriers at 300 K", "program": "The DFT code and BoltzTraP2 26.3.1"}, "notes": ["A carrier's mass is the harmonic mean over directions.", "The distance to the next band is the least at one k-point, among the states within 0.1 eV of the edge.", "The masses are averaged over magnetic domains.", "The moments are held in their order, which a real crystal may have lost at 300 K. Another order, even of nearly the same energy, can halve or double a heavy mass.", "Values are capped at 50 mₑ. A heavier mass is only rough, and the interpolation's noise can make it far too light.", "The remaining notes are on the crystal's structure and ground state.", "With spin–orbit coupling a gap in r²SCAN is usually too narrow, so it needn't be nearer the real one than the gap without.", "The magnetic orders were compared without spin–orbit coupling, which is strong on Os, and can change which is lowest.", "r²SCAN can choose the wrong magnetic order, or give one to a crystal that really has none."], "caution": "Some of these results are doubtful; see the notes after them.", "structure": {"cell": {"a": 5.508, "c": 4.494}, "sites": [["Na", "2c", "1/3", "2/3", 0], ["Os", "1b", 0, 0, 0.5], ["F", "6k", 0.3001, 0, 0.2682]], "relaxed_in": "r²SCAN", "starting_structure": "a calculated one, made by putting other elements into a structure from the Materials Project or the Crystallography Open Database and relaxing it with the learned potential PET-OMat"}, "values": {"electron_mass_mₑ": "over 50", "electron_masses_by_direction_mₑ": {"in the ab plane": "over 50", "along c": "over 50"}, "electron_density_of_states_mass_mₑ": 30, "effective_density_of_conduction_states_at_300_K_per_cm3": 4.2e+21, "distance_to_the_next_conduction_band_of_its_spin_eV": 0.0, "hole_mass_mₑ": "over 50", "hole_masses_by_direction_mₑ": {"in the ab plane": 42, "along c": "over 50"}, "hole_density_of_states_mass_mₑ": 27, "effective_density_of_valence_states_at_300_K_per_cm3": 3.4e+21, "distance_to_the_next_valence_band_of_its_spin_eV": 0.6}, "ground_state": {"method": "r²SCAN", "program": "dft", "energy_above_hull_meV_per_atom": 30, "magnetic_order": "antiferromagnetic", "kind_of_order_is_decided_in_this_method": false}, "notes_on_the_results": {"notes": ["Spin–orbit coupling, which is left out, takes much of r²SCAN's gap, so the real masses may be far from these, and even several times lighter.", "Electrons: 61 mₑ in the ab plane and 210 along c, with a harmonic mean of 80. Their density-of-states mass, with all bands and valleys, is 30.3 mₑ. At the edge's own wavevector, the next band of its spin lies 0.03 eV higher. Among the states within 0.1 eV of the edge, that vertical distance falls to zero.", "Holes: 42.0 mₑ in the ab plane and 200 along c, with a harmonic mean of 57. Their density-of-states mass, with all bands and valleys, is 26.6 mₑ. At the edge's own wavevector, the next band of its spin lies 0.63 eV lower. Among the states within 0.1 eV of the edge, that vertical distance falls to about 0.60 eV.", "The gap of these bands, 0.71 eV, is well under HSE06's, 2.29, so their edges may be other states than the real ones, or have other shapes.", "The magnetic cell is twice as large as the crystal's primitive cell. That folds the bands, so the next band can be the same one, brought from another wavevector.", "The remaining notes are on the crystal's structure and ground state.", "The magnetic order is undecided, since the lowest states are too close to rank with confidence.", "The gap depends on the order: in r²SCAN and on the same k-points, another state, with a net moment of 2.0 μB per formula unit, has a gap that is 0.09 eV narrower.", "Without a U, the gap in r²SCAN of a compound with moments on an open d shell can be several times too narrow.", "By the formula's charges, its Os has four 5d electrons, and in an octahedron spin–orbit coupling usually leaves such an ion with no moment (J = 0). So the real crystal may well have no moments on Os, and no order of them. In our tests K₂OsBr₆ and Ba₂YIrO₆ kept their moments even with the coupling, though both are really non-magnetic (Warzanowski et al., doi:10.1103/PhysRevB.108.125120, 2023; and Hammerath et al., arXiv:1707.06027, 2017)."], "on_the_method": {"known_error": "We have no test on magnets or on bands as narrow as its electrons' and holes', whose masses depend strongly on the functional, and whose real carriers often hop as small polarons."}}, "run_times": {"this_property": ["r²SCAN single point with band energies, 5 runs (18 atoms, 192 k-points, spin-polarised): from 23 s (bands at 1 k-point) to 79 s (bands at 320 k-points) on 16 vCPUs, summing to 3.6 min.", "BoltzTraP2, band interpolation and Boltzmann transport (18 atoms, 6 bands, 72 irreducible k-points): 4 s on 4 vCPUs (AMD EPYC).", "Together these used 58 vCPU-minutes."]}}